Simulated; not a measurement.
{"formula": "TiIrAs", "space_group": "F-43m", "property": "band gap under pressure", "method": {"name": "r²SCAN, from cells of slightly less and more volume with the shape and atoms relaxed, at 0 K", "program": "dft", "known_error": "In our tests of r²SCAN on nine mostly stiff crystals without moments, the gap's dE/d ln V was on average 1.0 eV from the measured one and its dE/dP 7 meV per GPa, though a soft crystal's error per GPa can be many times that."}, "notes": ["The slopes leave out spin–orbit coupling, which can change them.", "The remaining notes are on the crystal's structure and ground state.", "The gap in r²SCAN is typically 20 to 30% too narrow, by our tests.", "With spin–orbit coupling a gap in r²SCAN is usually too narrow, so it needn't be nearer the real one than the gap without."], "caution": "Some of these results are doubtful; see the notes after them.", "structure": {"cell": {"a": 5.901}, "sites": [["Ti", "4a", 0, 0, 0], ["Ir", "4c", 0.25, 0.25, 0.25], ["As", "4b", 0.5, 0.5, 0.5]], "relaxed_in": "r²SCAN", "starting_structure": "a calculated one from the Open Quantum Materials Database"}, "values": {"gap_slope_with_pressure_meV_per_GPa": null, "gap_slope_with_log_volume_eV": null, "least_direct_gap_slope_with_log_volume_eV": -8.01, "hydrostatic_bulk_modulus_GPa": 185}, "ground_state": {"method": "r²SCAN", "program": "dft", "energy_above_hull_meV_per_atom": 0, "band_gap_eV": 1.13, "band_gap_with_spin_orbit_eV": 0.97, "magnetic_order": "none"}, "notes_on_the_results": {"notes": ["With 2% less and more volume (steps of 0.02 in ln V), and the shape and atoms relaxed, the pressure changes by +3.86 and −3.52 GPa, which is a bulk modulus of 185 GPa.", "The r²SCAN gap changes by +55 meV when squeezed and by −157 meV when stretched. Those make no single slope, as the bottom of the conduction bands moves to another k-point when squeezed. The squeezed side alone gives a dE/d ln V of −2.76 eV and the stretched side −7.85, and neither counts as a result.", "The least direct gap changes by +163 meV when squeezed and by −157 meV when stretched, so its dE/d ln V is −8.01 eV and its dE/dP is 43.4 meV per GPa."]}, "run_times": {"this_property": ["r²SCAN relaxation in a fixed cell, 3 runs (3 atoms, 9×9×9 k-mesh, 1 step): 7 to 9 s each on 4 vCPUs (AMD EPYC), summing to 23 s.", "r²SCAN single point with band energies, 3 runs (3 atoms): from 5 s (6×6×6 k-mesh, bands at 32 k-points) to 7 s (432 k-points, bands at 32 k-points) on 4 vCPUs (AMD EPYC), summing to 18 s.", "Together these used 2.7 vCPU-minutes."]}}